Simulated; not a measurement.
{"formula": "VWPt2", "space_group": "Cmmm", "property": "plasma frequency and Fermi velocity", "method": {"name": "r²SCAN", "program": "The DFT code and BoltzTraP2 26.3.1", "known_error": "In our tests on 28 metals, its plasma frequencies missed the measured ones by 13% in the median and were mostly too high, most of all in the magnets Fe and FeSn, at 1.7 and 2.6 times the measured."}, "notes": ["BoltzTraP2 interpolated the bands from 677 irreducible k-points. The sums over the Fermi surface are at 300 K, without spin–orbit coupling. The plasma frequency is Drude's, unscreened. All electrons are taken to have one mean free path λ, which isn't calculated. Correlations that make electrons heavier are left out.", "These are the figures of the magnetic order that is given, and can change much with that order.", "The remaining notes are on the crystal's structure and ground state.", "r²SCAN can give a metal moments that are too large, or that the real one lacks, and can choose the wrong order."], "structure": {"cell": {"a": 5.408, "b": 8.074, "c": 2.711}, "sites": [["V", "2a", 0, 0, 0], ["W", "2b", 0.5, 0, 0], ["Pt", "4f", 0.25, 0.25, 0.5]], "relaxed_in": "r²SCAN", "starting_structure": "a calculated one from the Alexandria database"}, "values": {"plasma_frequency_eV": 4.15, "rms_fermi_velocity_1e5_m_per_s": 4.33, "resistivity_times_mean_free_path_1e-16_ohm_m2": 14.2, "lowest_plasma_frequency_eV": 3.85, "highest_plasma_frequency_eV": 4.41, "resistivity_times_mean_free_path_along_best_axis_1e-16_ohm_m2": 13.7, "resistivity_times_mean_free_path_along_worst_axis_1e-16_ohm_m2": 14.8}, "ground_state": {"method": "r²SCAN", "program": "dft", "energy_above_hull_meV_per_atom": 50, "magnetic_order": "antiferromagnetic"}, "notes_on_the_results": {"notes": ["The plasma frequency is 4.41 eV along b, 4.18 along c and 3.85 along a, with a root mean square of 4.15. On their own k-mesh, these sums have 0.52 states per eV and atom at the Fermi level.", "The resistivity times λ is 13.7 × 10⁻¹⁶ Ω m² along b, 14.1 along a and 14.8 along c, with a harmonic mean of 14.2."]}, "run_times": {"this_property": ["r²SCAN single point with band energies, 6 runs (8 atoms, 9×9×9 k-mesh, spin-polarised): from 16 s (bands at 102 k-points) to 29 s (bands at 320 k-points) on 16 vCPUs (AMD EPYC), summing to 2.1 min.", "BoltzTraP2, band interpolation and Boltzmann transport, 3 runs (8 atoms, 18 bands): from 12 s (102 irreducible k-points) to 14 s (677 irreducible k-points) on 4 vCPUs (AMD EPYC), summing to 40 s.", "Together these used 37 vCPU-minutes."]}}